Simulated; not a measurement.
{"formula": "Rb8Ga5H15", "space_group": "Fd-3", "property": "effective masses", "method": {"name": "r²SCAN without spin–orbit coupling or phonons, as the bare bands' conductivity masses, averaged over each edge's carriers at 300 K", "program": "The DFT code and BoltzTraP2 26.3.1", "known_error": "We have no test on bands as narrow as its holes', whose masses depend strongly on the functional, and whose real carriers often hop as small polarons, while in our tests the electrons' masses of 12 semiconductors were 8% off HSE06's."}, "notes": ["The distance to the next band is the least at one k-point, among the states within 0.1 eV of the edge.", "Coordinates of k are in the reciprocal axes of the conventional cell.", "The remaining notes are on the crystal's structure and ground state.", "The gap in r²SCAN is typically 20 to 30% too narrow, by our tests."], "structure": {"origin_choice": 2, "cell": {"a": 16.66}, "sites": [["Rb", "16c", 0, 0, 0], ["Rb", "48f", 0.4514, 0.125, 0.125], ["Ga", "8a", 0.125, 0.125, 0.125], ["Ga", "32e", 0.2101, 0.2101, 0.2101], ["H", "8b", 0.625, 0.625, 0.625], ["H", "16d", 0.5, 0.5, 0.5], ["H", "96g", 0.0286, 0.0688, 0.3031]], "relaxed_in": "r²SCAN", "starting_structure": "a measured one, of the deuterated compound, from the Crystallography Open Database"}, "values": {"electron_mass_mₑ": 1.9, "electron_density_of_states_mass_mₑ": 4.6, "effective_density_of_conduction_states_at_300_K_per_cm3": 2.5e+20, "conduction_bottom_at": "near k = (0.83, 0, 0)", "distance_to_the_next_conduction_band_eV": 0.0, "hole_mass_mₑ": 11, "hole_density_of_states_mass_mₑ": 14, "effective_density_of_valence_states_at_300_K_per_cm3": 1.3e+21, "valence_top_at": "near k = (0.83, 0, 0)", "distance_to_the_next_valence_band_eV": 0.0}, "ground_state": {"method": "r²SCAN", "program": "dft", "energy_above_hull_meV_per_atom": 9, "magnetic_order": "none"}, "run_times": {"this_property": ["r²SCAN single point with band energies, 7 runs (56 atoms, 2×2×2 k-mesh): from 7 s (bands at 2 k-points) to 2.6 min (bands at 320 k-points) on 16 vCPUs (AMD EPYC), summing to 7.8 min.", "BoltzTraP2, band interpolation and Boltzmann transport (56 atoms, 16 bands, 222 irreducible k-points): 6 s on 4 vCPUs (AMD EPYC).", "Together these used 2.1 vCPU-hours."]}}